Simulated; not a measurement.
{"formula": "NiAsTe4", "space_group": "P2/m", "property": "plasma frequency and Fermi velocity", "method": {"name": "r²SCAN+rVV10", "program": "The DFT code and BoltzTraP2 26.3.1", "known_error": "In our tests on 28 metals, its plasma frequencies missed the measured ones by 13% in the median and were mostly too high, most of all in the magnets Fe and FeSn, at 1.7 and 2.6 times the measured."}, "notes": ["BoltzTraP2 interpolated the bands from 950 irreducible k-points. The sums over the Fermi surface are at 300 K, without spin–orbit coupling. The plasma frequency is Drude's, unscreened. All electrons are taken to have one mean free path λ, which isn't calculated. Correlations that make electrons heavier are left out."], "values": {"plasma_frequency_eV": 3.24, "rms_fermi_velocity_1e5_m_per_s": 4.21, "resistivity_times_mean_free_path_1e-16_ohm_m2": 21.5, "lowest_plasma_frequency_eV": 3.07, "highest_plasma_frequency_eV": 3.36, "resistivity_times_mean_free_path_along_best_axis_1e-16_ohm_m2": 20.0, "resistivity_times_mean_free_path_along_worst_axis_1e-16_ohm_m2": 23.0}, "structure": {"cell": {"a": 6.521, "b": 3.838, "c": 6.615, "beta": 109.41}, "sites": [["Ni", "1a", 0, 0, 0], ["As", "1f", 0, 0.5, 0.5], ["Te", "2m", 0.2637, 0, 0.7797], ["Te", "2n", 0.2388, 0.5, 0.2178]], "relaxed_in": "r²SCAN+rVV10", "starting_structure": "a calculated one from the Alexandria database"}, "ground_state": {"method": "r²SCAN+rVV10", "program": "dft", "energy_above_hull_meV_per_atom": 100, "magnetic_order": "none"}, "notes_on_the_results": {"notes": ["The plasma frequency is 3.36 eV along b, 3.28 at 6° from [101] and 3.07 at 6° from [10−1], with a root mean square of 3.24. On their own k-mesh, these sums have 0.59 states per eV and atom at the Fermi level.", "The resistivity times λ is 20.0 × 10⁻¹⁶ Ω m² at 5° from [101], 21.7 along b and 23.0 at 4° from [10−1], with a harmonic mean of 21.5."]}, "run_times": {"this_property": ["r²SCAN+rVV10 single point with band energies, 5 runs (6 atoms, 294 k-points): from 8 s (bands at 134 k-points) to 16 s (bands at 950 k-points) on 16 vCPUs, summing to 61 s.", "BoltzTraP2, band interpolation and Boltzmann transport, 3 runs (6 atoms, 6 bands): from 4 s (134 irreducible k-points) to 10 s (950 irreducible k-points) on 4 vCPUs (AMD EPYC), summing to 19 s.", "Together these used 18 vCPU-minutes."]}}